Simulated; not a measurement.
{"formula": "Ni6ZnAl5", "space_group": "Cmmm", "property": "plasma frequency and Fermi velocity", "method": {"name": "r²SCAN", "program": "The DFT code and BoltzTraP2 26.3.1", "known_error": "In our tests on 28 metals, its plasma frequencies missed the measured ones by 13% in the median and were mostly too high, most of all in the magnets Fe and FeSn, at 1.7 and 2.6 times the measured."}, "notes": ["BoltzTraP2 interpolated the bands from 1672 irreducible k-points. The sums over the Fermi surface are at 300 K, without spin–orbit coupling. The plasma frequency is Drude's, unscreened. All electrons are taken to have one mean free path λ, which isn't calculated. Correlations that make electrons heavier are left out."], "structure": {"cell": {"a": 4.045, "b": 12.14, "c": 5.723}, "sites": [["Ni", "4k", 0, 0, 0.255], ["Ni", "8n", 0, 0.3317, 0.2509], ["Zn", "2b", 0.5, 0, 0], ["Al", "2c", 0.5, 0, 0.5], ["Al", "4i", 0, 0.1652, 0], ["Al", "4j", 0, 0.1669, 0.5]], "relaxed_in": "r²SCAN", "starting_structure": "a calculated one from the Alexandria database"}, "values": {"plasma_frequency_eV": 6.64, "rms_fermi_velocity_1e5_m_per_s": 6.8, "resistivity_times_mean_free_path_1e-16_ohm_m2": 7.82, "lowest_plasma_frequency_eV": 6.37, "highest_plasma_frequency_eV": 6.87, "resistivity_times_mean_free_path_along_best_axis_1e-16_ohm_m2": 7.42, "resistivity_times_mean_free_path_along_worst_axis_1e-16_ohm_m2": 8.31}, "ground_state": {"method": "r²SCAN", "program": "dft", "energy_above_hull_meV_per_atom": 1, "magnetic_order": "none"}, "notes_on_the_results": {"notes": ["The plasma frequency is 6.87 eV along a, 6.65 along b and 6.37 along c, with a root mean square of 6.64. On their own k-mesh, these sums have 0.43 states per eV and atom at the Fermi level.", "The resistivity times λ is 7.42 × 10⁻¹⁶ Ω m² along a, 7.79 along b and 8.31 along c, with a harmonic mean of 7.82."]}, "run_times": {"this_property": ["r²SCAN single point with band energies, 8 runs (12 atoms, 320 k-points): from 8 s (bands at 102 k-points) to 26 s (bands at 836 k-points) on 16 vCPUs (AMD EPYC), summing to 2.3 min.", "BoltzTraP2, band interpolation and Boltzmann transport, 4 runs (12 atoms, 8 bands): from 8 s (261 irreducible k-points) to 22 s (1,672 irreducible k-points) on 4 vCPUs (AMD EPYC), summing to 50 s.", "Together these used 40 vCPU-minutes."]}}